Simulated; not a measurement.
{"formula": "Al2S3", "space_group": "I4_1/amd", "property": "orbital make-up of the electronic states", "method": {"name": "r²SCAN, with Löwdin's projections of the states", "program": "our DFT code", "known_error": "In our tests on 61 crystals, our DFT code and VASP agreed within 0.05 eV on a centre and 1 point on a share nine times in ten, but another choice of orbitals often changes a share by 10 to 60% of itself, and typically moves a centre by 0.1 eV, or by 0.3 for an early metal's d and 0.7 for a metal's p."}, "notes": ["Our DFT code projects the states on free atoms' orbitals, made orthogonal by Löwdin's method, and our own script averages over energy, so counts and shares are approximate.", "A shell's centre is the mean energy of the middle 80% of its filled states, over all its element's atoms, and its marks are the means around their 10% and 90% points. Its count includes its share of the bonds, so a formally empty shell has one too.", "Energies are from the valence-band top, and states are counted down to −17 eV. A shell may have gaps between its marks, so its centre is a mean and needn't be a level. Weight in a distant band can pull a mark far out, and the centre too.", "The shares of the highest filled and the lowest empty state are means over any states that are degenerate with them. Those within 0.3 eV can differ, since a flatter band nearby can outweigh that state.", "The remaining notes are on the crystal's structure and ground state.", "The gap in r²SCAN is typically 20 to 30% too narrow, by our tests."], "caution": "Some of these results are doubtful; see the notes after them.", "structure": {"origin_choice": 2, "cell": {"a": 7.049, "c": 29.966}, "sites": [["Al", "8c", 0, 0, 0], ["Al", "8e", 0, 0.25, 0.2047], ["Al", "16h", 0, 0.0204, 0.6683], ["S", "16h", 0, 0.0072, 0.7496], ["S", "16h", 0, 0.013, 0.078], ["S", "16h", 0, 0.0192, 0.4131]], "relaxed_in": "r²SCAN", "starting_structure": "a calculated one from the Materials Project"}, "values": {"filled_shells": {"Al 3p": {"electrons_per_atom": 1.6, "centre_eV": null, "lower_mark_eV": null, "upper_mark_eV": -2.0}, "S 3p": {"electrons_per_atom": 4.7, "centre_eV": -2.88, "lower_mark_eV": -5.8, "upper_mark_eV": -0.9}}, "shares_within_0.3_eV_of_the_valence_band_top_percent": {"S 3p": 96, "Al 3p": 2, "the rest": 3}, "shares_within_0.3_eV_of_the_conduction_band_bottom_percent": {"Al 3p": 30, "S 3p": 16, "the rest": 54}, "shares_of_the_highest_filled_state_percent": {"S 3p": 97, "Al 3p": 1, "the rest": 2}, "shares_of_the_lowest_empty_state_percent": {"Al 3p": 31, "S 3p": 14, "the rest": 55}}, "ground_state": {"method": "r²SCAN", "program": "our DFT code", "energy_above_hull_meV_per_atom": 0, "magnetic_order": "none"}, "notes_on_the_results": {"notes": ["Part of Al 3p lies far down, among the s bands, which pull its lower mark down to −13.6 eV, and can pull its centre too, which comes out at −6.84 eV, so neither is given as a value.", "The rest of the states lies in shells that aren't named, such as most elements' outer s, or in no orbital, as between the atoms. At the conduction-band bottom it is so large that the named shells are a poor description."]}, "run_times": {"this_property": ["Our DFT code, r²SCAN single point with density of states (40 atoms, 4×4×4 k-mesh, 8×8×8 k-mesh for the density of states): 54 s on 16 vCPUs (AMD EPYC)."]}}